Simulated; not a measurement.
{"formula": "Na2TlCeSe4", "space_group": "P2/m", "property": "orbital make-up of the electronic states", "method": {"name": "r²SCAN+rVV10, with Löwdin's projections of the states", "program": "our DFT code", "known_error": "In our tests on 61 crystals, our DFT code and VASP agreed within 0.05 eV on a centre and 1 point on a share nine times in ten, but another choice of orbitals often changes a share by 10 to 60% of itself, and typically moves a centre by 0.1 eV, or by 0.3 for an early metal's d and 0.7 for a metal's p."}, "notes": ["Our DFT code projects the states on free atoms' orbitals, made orthogonal by Löwdin's method, and our own script averages over energy, so counts and shares are approximate.", "A shell's centre is the mean energy of the middle 80% of its filled states, over all its element's atoms, and its marks are the means around their 10% and 90% points. Its count includes its share of the bonds, so a formally empty shell has one too.", "Energies are from the Fermi level, and states are counted down to −12 eV, or −17 for Tl 6s, Tl 6p, Ce 5d and Se 4p. A shell may have gaps between its marks, so its centre is a mean and needn't be a level. Weight in a distant band can pull a mark far out, and the centre too.", "Densities of states are of both spins, and are converged to about 5%, except beside narrow peaks and in dips. Those at the Fermi level are averaged over about 0.1 eV, so beside a steep edge they take in its tail.", "The rest of the states lies in shells that aren't named, such as most elements' outer s, or in no orbital, as between the atoms. Most metals' empty p shells aren't projected on, so their neighbours' counts and shares take in part of that weight.", "The d shell of Ce is wide enough to take in part of the neighbours' states, so its weight in the filled states and at the Fermi level can be too high.", "These states are calculated without spin–orbit coupling, which would split Ce 4f, Se 4p and Tl 6p.", "The remaining notes are on the crystal's structure and ground state.", "r²SCAN leaves the 4f electron of trivalent Ce at the Fermi level, which can make an insulator a metal. A partly filled 4f shell has several states in r²SCAN, and a calculation can end in one that is up to 0.1 eV per atom above the lowest.", "r²SCAN+rVV10 can give a metal moments that are too large, or that the real one lacks, and can choose the wrong order."], "caution": "The crystal's structure or ground state is in some doubt; see the notes after the results.", "values": {"filled_shells": {"Tl 6s": {"electrons_per_atom": 1.3, "centre_eV": -6.15, "lower_mark_eV": -8.9, "upper_mark_eV": -2.8}, "Tl 6p": {"electrons_per_atom": 1.4, "centre_eV": null, "lower_mark_eV": null, "upper_mark_eV": -2.2}, "Ce 5d": {"electrons_per_atom": 1.9, "centre_eV": null, "lower_mark_eV": null, "upper_mark_eV": -1.7}, "Ce 4f": {"electrons_per_atom": 1.1, "centre_eV": -0.55, "lower_mark_eV": -1.9, "upper_mark_eV": 0.0}, "Se 4p": {"electrons_per_atom": 4.7, "centre_eV": -2.25, "lower_mark_eV": -3.9, "upper_mark_eV": -1.2}}, "states_at_the_fermi_level_per_eV_per_atom": 0.72, "mean_states_per_eV_per_atom_in_ranges_from_the_fermi_level": {"−1.5 to 0 eV": 0.48, "−0.3 to 0 eV": 0.37, "0 to 0.3 eV": 0.31, "0 to 1.5 eV": 0.74}, "shares_at_the_fermi_level_percent": {"Ce 4f": 83, "Se 4p": 8, "Tl 6s": 6, "Ce 5d": 2, "the rest": 1}, "states_at_the_fermi_level_per_eV_per_atom_of_its_element": {"Tl 6s": 0.32, "Tl 6p": 0.011, "Ce 5d": 0.1, "Ce 4f": 4.79, "Se 4p": 0.11}}, "structure": {"cell": {"a": 7.374, "b": 4.165, "c": 7.229, "beta": 109.72}, "sites": [["Na", "1a", 0, 0, 0], ["Na", "1f", 0, 0.5, 0.5], ["Tl", "1e", 0.5, 0.5, 0], ["Ce", "1g", 0.5, 0, 0.5], ["Se", "2m", 0.2642, 0, 0.7586], ["Se", "2n", 0.2568, 0.5, 0.258]], "relaxed_in": "r²SCAN+rVV10", "starting_structure": "a calculated one from the Alexandria database"}, "ground_state": {"method": "r²SCAN+rVV10", "program": "our DFT code", "energy_above_hull_meV_per_atom": 46, "magnetic_order": "ferromagnetic", "kind_of_order_is_decided_in_this_method": false}, "notes_on_the_results": {"notes": ["Part of Tl 6p lies far down, among the s bands, which pull its lower mark down to −12.7 eV, and can pull its centre too, which comes out at −5.26 eV, so neither is given as a value.", "Part of Ce 5d lies far down, among the s bands, which pull its lower mark down to −11.9 eV, and can pull its centre too, which comes out at −3.59 eV, so neither is given as a value.", "Within 1.5 eV of the Fermi level the density of states, per eV and atom and averaged over about 0.1 eV, is highest (3.42) at the upper end of that range. Unaveraged, it is under 0.002, as in a gap or a very light band, from about −0.97 to −0.57 eV.", "The remaining notes are on the crystal's structure and ground state.", "The magnetic order is undecided, since the lowest states are too close to rank with confidence."]}, "run_times": {"this_property": ["Our DFT code, r²SCAN+rVV10 single point with density of states (8 atoms, 225 k-points, 1,600-point k-mesh for the density of states, spin-polarised): 2.6 min on 16 vCPUs (Intel Xeon)."]}}